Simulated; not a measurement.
{"formula": "LiNO3", "space_group": "R-3c", "property": "relaxed structure and ground state", "method": {"name": "r²SCAN0", "program": "dft", "in_general": "The crystal is relaxed with density functional theory in a plane-wave PAW code, using r²SCAN0, a hybrid of r²SCAN with a quarter of exact exchange, with spin. DFT starts from a learned potential's guess (PET-MAD or PET-OMat) where that lies near the starting structure, and from the starting structure too where the guess goes far. A few collinear magnetic orders are tried wherever a moment survives, and the relaxation keeps the starting symmetry unless such an order lowers it. All this is at 0 K, for perfectly ordered crystals, without zero-point energy, spin–orbit coupling, a Hubbard U or long-range dispersion forces. Here r²SCAN relaxes each crystal first and searches its magnetic orders. r²SCAN0 then relaxes it again on a coarser k-mesh, and its energy is corrected to the usual mesh by the change that r²SCAN shows between the two. In HSE06, where we tested it, that leaves an error of about 2 meV per atom in an insulator, and up to 20 in a metal. Where both functionals give a crystal no moments and a gap of over 0.15 eV, and r²SCAN shows that the coarser mesh displaces its structure, that is corrected in the same way."}, "structure": {"cell": {"a": 4.638, "c": 14.931}, "sites": [["Li", "6b", 0, 0, 0], ["N", "6a", 0, 0, 0.25], ["O", "18e", 0.2661, 0, 0.25]], "relaxed_in": "r²SCAN0", "starting_structure": "a calculated one from the Materials Project", "before_relaxation": {"space_group": "R-3c", "cell": {"a": 4.655, "c": 14.836}, "sites": [["Li", "6b", 0, 0, 0], ["N", "6a", 0, 0, 0.25], ["O", "18e", 0.2702, 0, 0.25]]}}, "values": {"volume_Å3_per_atom": 9.27, "density_g_per_cm3": 2.47, "formation_energy_eV_per_atom": -0.991, "band_gap_eV": 6.47, "least_direct_gap_eV": 6.9, "magnetic_order": "none"}, "notes_on_the_results": {"notes": ["Relaxed LiNO₃: space group R-3c, 10 atoms in the primitive cell, 9.27 Å³ per atom, 2.47 g/cm³", "Neighbours: Li has 6 O at 2.13 Å [LiO₆ octahedron]. N has 3 O at 1.23 Å. O has 1 N at 1.23 Å and 2 Li at 2.13 Å. The shortest Li–Li distance is 3.66 Å.", "Formation energy: −0.991 eV per atom, from bcc Li (space group Im-3m), N₂ molecules and O₂ molecules.", "Magnetism: no moments.", "r²SCAN had relaxed the crystal to 9.44 Å³ per atom.", "Band gap (r²SCAN0): 6.47 eV, indirect, from a point near k = (0.24, 0.38, 1) to a point near k = (0, 0, 0.75). The least direct gap is 6.90 eV, at the zone-boundary point k = (0, 0.5, 1). The nitrate ion also absorbs light near 4.1 eV, by an excitation within the ion, which a band gap leaves out (in water at 303 nm: Holliman et al., 2017, Sci. Rep. 7, 11105). On this structure r²SCAN's gap is 3.78 eV, and its least direct gap is 4.17 eV. Here k is in the reciprocal axes of the conventional cell."]}, "run_times": {"this_calculation": ["r²SCAN single point, 4 runs (10 atoms): from 3 s (50 k-points) to 5 s (448 k-points) on 4 vCPUs (AMD EPYC), summing to 16 s.", "r²SCAN relaxation (10 atoms, 108 k-points, 5 steps): 4 s on 4 vCPUs (AMD EPYC).", "r²SCAN0 relaxation (10 atoms, 50 k-points, 7 steps): 24 s on 16 vCPUs (Intel Xeon).", "r²SCAN single point with band energies, 3 runs (10 atoms, 100 k-points): from 3 s (bands at 25 k-points) to 5 s (bands at 92 k-points) on 4 vCPUs (AMD EPYC), summing to 12 s.", "r²SCAN0 single point with band energies (10 atoms, 4×4×4 k-mesh, bands at 3 k-points): 7 s on 16 vCPUs (Intel Xeon).", "Together these used 10 vCPU-minutes."]}}